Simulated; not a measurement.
{"formula": "BaSc2Se4", "space_group": "Cmcm", "property": "electric field gradients and quadrupole couplings", "method": {"name": "r²SCAN+rVV10", "program": "dft", "known_error": "In our tests on 74 crystals, 83 quadrupole couplings of various elements lay typically 10% from the measured ones, and within 25% four times in five, though small ones can be far off."}, "notes": ["The gradients are for atoms at rest. Vzz is the tensor's principal value of largest size. A coupling is the size of eQVzz/h, for the isotope's tabulated quadrupole moment Q (Stone, IAEA, INDC(NDS)-0833, 2021). A site's number counts its element's sites in the structure's order."], "caution": "Some of these results are doubtful; see the notes after them.", "structure": {"cell": {"a": 4.034, "b": 13.059, "c": 13.616}, "sites": [["Ba", "4c", 0, 0.1087, 0.25], ["Sc", "8f", 0, 0.3646, 0.0654], ["Se", "4a", 0, 0, 0], ["Se", "4c", 0, 0.4219, 0.25], ["Se", "8f", 0, 0.2659, 0.6074]], "relaxed_in": "r²SCAN+rVV10", "starting_structure": "a calculated one from the Alexandria database"}, "values": {"sites": {"Ba": {"Vzz_1e21_V_per_m2": 5.75, "asymmetry": 0.66, "isotope": "137Ba", "quadrupole_coupling_size_MHz": 32.8, "highest_NQR_line_MHz": 17.6}, "Sc": {"Vzz_1e21_V_per_m2": -2.89, "asymmetry": 0.33, "Vzz_axis": "towards a neighbouring Se", "isotope": "45Sc", "quadrupole_coupling_size_MHz": 15.4, "highest_NQR_line_MHz": 3.26}, "Se1": {"Vzz_1e21_V_per_m2": 6.42, "asymmetry": 0.93}, "Se2": {"Vzz_1e21_V_per_m2": -5.87, "asymmetry": 0.25}, "Se3": {"Vzz_1e21_V_per_m2": -4.78, "asymmetry": 0.23}}}, "ground_state": {"method": "r²SCAN+rVV10", "program": "dft", "energy_above_hull_meV_per_atom": 38, "magnetic_order": "none"}, "notes_on_the_results": {"notes": ["Where the asymmetry is near 1, Vzz's sign and axis say little.", "The remaining notes are on the crystal's structure and ground state.", "The crystal lies 38 meV per atom above another structure of this formula, one built by analogy with a form of BaLu₂Se₄, in space group Pnma.", "At its size, the gap in r²SCAN+rVV10 is typically 20 to 40% too narrow, by our tests, and can be under half the real one."]}, "run_times": {"this_property": ["r²SCAN+rVV10 single point with electric field gradients (14 atoms, 108 k-points): 31 s on 4 vCPUs (AMD EPYC)."]}}